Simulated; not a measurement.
{"formula": "Sr2Pt4ZnIn3", "space_group": "P-4m2", "property": "orbital make-up of the electronic states", "method": {"name": "r²SCAN, with Löwdin's projections of the states", "program": "our DFT code", "known_error": "In our tests on 61 crystals, our DFT code and VASP agreed within 0.05 eV on a centre and 1 point on a share nine times in ten, but another choice of orbitals often changes a share by 10 to 60% of itself, and typically moves a centre by 0.1 eV, or by 0.3 for an early metal's d and 0.7 for a metal's p."}, "notes": ["Our DFT code projects the states on free atoms' orbitals, made orthogonal by Löwdin's method, and our own script averages over energy, so counts and shares are approximate.", "A shell's centre is the mean energy of the middle 80% of its filled states, over all its element's atoms, and its marks are the means around their 10% and 90% points. Its count includes its share of the bonds, so a formally empty shell has one too.", "In our tests against measurement (in arXiv:1505.05245 and arXiv:2007.11150), r²SCAN put the d states of Zn and Cd 1.6 to 3.2 eV too high.", "Energies are from the Fermi level, and states are counted down to −12 eV, or −17 for Zn 3d, In 5s and In 5p. A shell may have gaps between its marks, so its centre is a mean and needn't be a level. Weight in a distant band can pull a mark far out, and the centre too.", "Densities of states are of both spins, and are converged to about 5%, except beside narrow peaks and in dips. Those at the Fermi level are averaged over about 0.1 eV, so beside a steep edge they take in its tail.", "The rest of the states lies in shells that aren't named, such as most elements' outer s, or in no orbital, as between the atoms. Most metals' empty p shells aren't projected on, so their neighbours' counts and shares take in part of that weight.", "The empty d shell of Sr is projected on for the shares, and not for the counts.", "The d shell of Sr is wide enough to take in part of the neighbours' states, so its weight at the Fermi level can be too high.", "These states are calculated without spin–orbit coupling, which would split In 5p and Pt 5d."], "structure": {"cell": {"a": 4.685, "c": 10.314}, "sites": [["Sr", "2g", 0, 0.5, 0.244], ["Pt", "1a", 0, 0, 0], ["Pt", "1b", 0.5, 0.5, 0], ["Pt", "2g", 0, 0.5, 0.6185], ["Zn", "1c", 0.5, 0.5, 0.5], ["In", "1d", 0, 0, 0.5], ["In", "2g", 0, 0.5, 0.8739]], "relaxed_in": "r²SCAN", "starting_structure": "a calculated one from the Alexandria database"}, "values": {"filled_shells": {"Pt 5d": {"electrons_per_atom": 9.2, "centre_eV": -3.06, "lower_mark_eV": -4.4, "upper_mark_eV": -2.0}, "Zn 3d": {"electrons_per_atom": 10.0, "centre_eV": -7.15, "lower_mark_eV": -7.3, "upper_mark_eV": -6.8}, "In 5s": {"electrons_per_atom": 1.4, "centre_eV": -5.99, "lower_mark_eV": -8.0, "upper_mark_eV": -1.4}, "In 5p": {"electrons_per_atom": 2.3, "centre_eV": -3.06, "lower_mark_eV": -5.7, "upper_mark_eV": -0.4}}, "states_at_the_fermi_level_per_eV_per_atom": 0.42, "mean_states_per_eV_per_atom_in_ranges_from_the_fermi_level": {"−1.5 to 0 eV": 0.35, "−0.3 to 0 eV": 0.42, "0 to 0.3 eV": 0.46, "0 to 1.5 eV": 0.46}, "shares_at_the_fermi_level_percent": {"In 5p": 36, "Pt 5d": 24, "Sr 4d": 16, "In 5s": 6, "the rest": 17}, "states_at_the_fermi_level_per_eV_per_atom_of_its_element": {"Sr 4d": 0.34, "Pt 5d": 0.26, "Zn 3d": 0.007, "In 5s": 0.089, "In 5p": 0.52}}, "ground_state": {"method": "r²SCAN", "program": "our DFT code", "energy_above_hull_meV_per_atom": 62, "magnetic_order": "none"}, "notes_on_the_results": {"notes": ["Within 1.5 eV of the Fermi level the density of states, per eV and atom and averaged over about 0.1 eV, is highest (0.51) at +0.85 eV. Within 1.5 eV of the Fermi level it is lowest (0.23) at −0.95 eV."]}, "run_times": {"this_property": ["Our DFT code, r²SCAN single point with density of states, 2 runs (10 atoms, 256 k-points, 1,372-point k-mesh for the density of states): 59 to 66 s each on 16 vCPUs (Intel Xeon).", "Of these, the runs added for the analysis of the shells (methods run: r²SCAN) used 16 vCPU-minutes.", "Of these, the runs added for the analysis of the Fermi level (methods run: r²SCAN) used 18 vCPU-minutes.", "A calculation may also rest on runs that weren't added for it."]}}